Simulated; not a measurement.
{"formula": "NiSnO3", "space_group": "R3c", "property": "piezoelectric response", "method": {"name": "r²SCAN+U (U = 2.4 eV on Ni), from the Berry phases and stresses of strained cells, the Born charges and the vibrations at Γ, at 0 K, with those charges from Berry phases, and with the electronic permittivity in HSE06, in its magnetic order", "program": "dft", "known_error": "In our tests of r²SCAN on three crystals like wurtzite, d₃₃ was 2 to 20% from the measured one, and a soft crystal's coefficients, or those whose electrons' and atoms' parts largely cancel, can be much further off; none of those tests was on a magnet."}, "notes": ["The coefficients are the independent ones of one domain, in Voigt's notation, with x along a and y in the plane of a and b. e is for a held strain, and d for a free crystal.", "The values leave out spin–orbit coupling.", "The remaining notes are on the crystal's structure and ground state.", "In our tests on oxides of divalent Mn or Ni, the gap in r²SCAN with a U was mostly too narrow, by up to 1.8 eV.", "r²SCAN+U can choose the wrong magnetic order, or give one to a crystal that really has none."], "caution": "Some of these results are doubtful; see the notes after them.", "structure": {"cell": {"a": 5.221, "c": 14.012}, "sites": [["Ni", "6a", 0, 0, 0], ["Sn", "6a", 0, 0, 0.2048], ["O", "18b", 0.0332, 0.3647, 0.2691]], "relaxed_in": "r²SCAN+U (U = 2.4 eV on Ni)", "starting_structure": "a calculated one from the Alexandria database"}, "values": {"largest_longitudinal_e_C_per_m2": 0.53, "largest_longitudinal_d_pC_per_N": 2.5, "largest_shear_d_pC_per_N": 3.3, "size_of_hydrostatic_d_pC_per_N": 1.2, "largest_longitudinal_g_mV_m_per_N": 24.3, "largest_thickness_coupling_k2_percent": 1.0, "largest_shear_thickness_coupling_k2_percent": 1.0, "largest_clamped_film_e31f_C_per_m2": 0.43, "largest_harvesting_figure_GPa": 2.0, "e_C_per_m2": {"e15": 0.23, "e22": 0.13, "e31": -0.02, "e33": -0.53}, "d_pC_per_N": {"d15": 2.2, "d22": 0.7, "d31": 0.7, "d33": -2.5}, "elastic_constants_GPa": {"C11": 327, "C12": 147, "C13": 134, "C33": 280, "C44": 103, "C14": -3.9}}, "ground_state": {"method": "r²SCAN+U", "program": "dft", "energy_above_hull_meV_per_atom": 22, "magnetic_order": "antiferromagnetic"}, "notes_on_the_results": {"notes": ["Perturbation theory here doesn't take r²SCAN with spin, so the electronic permittivity, on which k² and g rest in part, is HSE06's. The field's k-mesh was a little too coarse. So HSE06's response is corrected by half of the change that PBEsol+U shows from that mesh to a converged one, since HSE06's electronic permittivity changed by about that share in our tests. Uncorrected, the mean electronic permittivity is 4.26. In our tests HSE06's electronic permittivity was 5% below the measured one in MnO, and 7 to 25% below PBEsol+U's in four oxides.", "The longitudinal e is largest in size along c, at −0.53 C/m². Of that, +0.08 comes from the electrons with the atoms held, and −0.61 from the atoms' shifts, to which the vibration at 211 cm⁻¹ (53% Ni and 40% Sn, by kinetic energy) gives −0.52.", "A plate's most nearly longitudinal thickness vibration has a coupling k² of up to 1.0%, with the plate's normal along c. Along it, the static permittivity with the cell held is 11.7, and the stiffness against stretching is 280 GPa. A shear thickness vibration's k² is up to 1.0%, with the normal along (x, y, z) = (0.00, 0.53, 0.85). Its motion is along (x, y, z) = (0.00, 0.80, −0.60), with an e of 0.30 C/m² in size and a stiffness at zero field of 87.8 GPa. The static permittivity along that normal is 11.2.", "In a film that its substrate holds in the plane, the transverse coefficient e₃₁,f, which is the charge on its faces for a stretch in the plane, is up to 0.43 C/m² in size, with the film's normal along (x, y, z) = (0.82, 0.00, 0.57). With that normal, e₃₁,f is −0.43 C/m² for a stretch along (x, y, z) = (−0.56, −0.17, 0.81), against −0.03 for one across that. Of the −0.43, 0.00 comes from the electrons with the atoms held, and −0.43 from the atoms' shifts. The harvesting figure e₃₁,f²/ε is up to 2.0 GPa, with the normal along (x, y, z) = (0.83, 0.00, 0.56), where the film's relative permittivity is 10.4.", "In size, the largest longitudinal d is 2.5 pC/N, along c. The largest voltage coefficient g of a plate with electrodes on its faces, which is d over the free crystal's permittivity, both along its normal, is 24.3 mV m/N, along c. The largest shear coefficient of any cut is 3.3 pC/N in size, with the field along (x, y, z) = (0.00, 0.54, 0.84), and the shear in a plane that contains the field. The hydrostatic coefficient, which is the polarisation that an equal pressure on all sides gives, is 1.2 pC/N in size. For a field along the polar axis, in whichever sense gives the larger result, the least of the three principal strain coefficients is −0.7 pC/N. That is no further from zero than its error of 0.8 pC/N, so its sign isn't settled.", "For comparison, the crystal was relaxed again and calculated wholly in PBEsol, with a U of 6.2 eV on Ni. Its volume there is 0.3% larger. That gives a largest longitudinal e of 0.57 C/m² and d of 2.9 pC/N. That relaxation, and any run in PBEsol with phonons or Berry phases, count in this record's times, but not in its values.", "The remaining notes are on the crystal's structure and ground state.", "Learned potentials relaxed some other structures of this formula and put them higher, and DFT didn't calculate them, so one may still be lower."]}, "run_times": {"this_property": ["r²SCAN+U finite-difference Γ-point phonons with their ground state (10 atoms, 5×5×5 k-mesh, spin-polarised): 5.8 min on 16 vCPUs (AMD EPYC).", "r²SCAN+U single point with Berry-phase polarisation, 6 runs (10 atoms, spin-polarised): from 44 s (6×6×6 k-mesh) to 1.7 min (5×5×5 k-mesh) on 4 vCPUs (AMD EPYC), summing to 6.2 min.", "r²SCAN+U single point with Berry-phase polarisation, 10 runs (10 atoms, 6×6×6 k-mesh, spin-polarised): 27 to 47 s each on 16 vCPUs (AMD EPYC), summing to 5.9 min.", "HSE06 single point (10 atoms, 50 k-points, spin-polarised): 15 s on 16 vCPUs (AMD EPYC).", "HSE06 DFPT permittivity and Born charges with their ground state (10 atoms, 50 k-points, spin-polarised): 9.6 min on 16 vCPUs (AMD EPYC).", "PBEsol+U single point, 3 runs (10 atoms, spin-polarised): from 7 s (108 k-points) to 20 s (7×7×7 k-mesh) on 4 vCPUs (AMD EPYC), summing to 37 s.", "PBEsol+U single point with band energies, 2 runs (10 atoms, 7×7×7 k-mesh, bands at 92 k-points, spin-polarised): 8 to 11 s each on 16 vCPUs (AMD EPYC).", "PBEsol+U single point with band energies, 4 runs (10 atoms, 7×7×7 k-mesh, spin-polarised): from 20 s (bands at 33 k-points) to 26 s (bands at 40 k-points) on 4 vCPUs (AMD EPYC), summing to 96 s.", "PBEsol+U DFPT permittivity and Born charges with their ground state (10 atoms, 50 k-points, spin-polarised): 2.1 min on 4 vCPUs (AMD EPYC).", "PBEsol+U DFPT permittivity and Born charges with their ground state (10 atoms, 5×5×5 k-mesh, 6×6×6 k-mesh for the field's response in a reduced basis, spin-polarised): 2.6 min on 16 vCPUs (AMD EPYC).", "PBEsol+U relaxation (10 atoms, 108 k-points, spin-polarised, 5 steps): 11 s on 4 vCPUs (AMD EPYC).", "PBEsol+U DFPT Γ-point phonons, permittivity and Born charges with their ground state (10 atoms, 5×5×5 k-mesh, 6×6×6 k-mesh for the field's response in a reduced basis, spin-polarised): 3.3 min on 16 vCPUs (AMD EPYC).", "PBEsol+U single point with Berry-phase polarisation (10 atoms, 7×7×7 k-mesh, spin-polarised): 71 s on 4 vCPUs (AMD EPYC).", "PBEsol+U single point with Berry-phase polarisation, 4 runs (10 atoms, 7×7×7 k-mesh, spin-polarised): 40 to 53 s each on 16 vCPUs (AMD EPYC), summing to 3.1 min.", "Together these used 9.0 vCPU-hours."]}}